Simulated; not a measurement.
{"formula": "Sr3In2F12", "space_group": "P4/mbm", "property": "band gap", "method": {"name": "HSE06, without phonons or spin–orbit coupling, but for the values that name the coupling", "program": "dft"}, "notes": ["HSE06's band edges were sought on its k-mesh, at points where the ground state's bands lie at or near their edges, and where its own levels pointed to a narrower gap. So a place that symmetry doesn't fix is usually taken from those bands, and is only rough.", "Coordinates of k are in the reciprocal axes of the conventional cell."], "structure": {"cell": {"a": 9.121, "c": 5.453}, "sites": [["Sr", "2a", 0, 0, 0], ["Sr", "4h", 0.1786, 0.6786, 0.5], ["In", "4g", 0.3647, 0.8647, 0], ["F", "4f", 0, 0.5, 0.2384], ["F", "4g", 0.1949, 0.6949, 0], ["F", "16l", 0.0587, 0.2162, 0.264]], "relaxed_in": "r²SCAN", "starting_structure": "a calculated one from the Open Quantum Materials Database"}, "values": {"band_gap_eV": 7.12, "gap_type": "indirect, but nearly direct", "valence_top_at": "near k = (0.25, 0.25, 0.5)", "conduction_bottom_at": "Γ", "least_direct_gap_eV": 7.15, "least_direct_gap_at": "Γ", "band_gap_with_spin_orbit_eV": 7.12}, "ground_state": {"method": "r²SCAN", "program": "dft", "energy_above_hull_meV_per_atom": 16, "band_gap_eV": 5.72, "magnetic_order": "none"}, "notes_on_the_results": {"notes": ["Spin–orbit coupling doesn't change the gap in r²SCAN on this structure, and so is taken not to change HSE06's."], "on_the_method": {"known_error": "In our tests on 19 halides to which it gave over 6 eV, HSE06 was 2 eV narrower than the measured gap on average."}}, "run_times": {"this_property": ["HSE06 single point with band energies (34 atoms, 12 k-points, bands at 4 k-points): 20 s on 16 vCPUs (AMD EPYC).", "r²SCAN+SOC single point with band energies (34 atoms, 24 k-points, with a search for the band edges over many further k-points): 22 s on 16 vCPUs (AMD EPYC).", "Together these used 11 vCPU-minutes.", "Of these, the runs added for a study of the band edges with spin–orbit coupling (methods run: r²SCAN+SOC) used 5.9 vCPU-minutes.", "A calculation may also rest on runs that weren't added for it."]}}